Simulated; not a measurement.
{"formula": "NaZn(SO4)F", "space_group": "C2/c", "property": "elastic stiffness", "method": {"name": "r²SCAN, from the stresses under strains of about 1% with the atoms relaxed, at 0 K", "program": "dft", "known_error": "In our tests of r²SCAN on semiconductors and insulators without moments, the bulk modulus was typically 6% from the measured one (167 crystals), and the shear modulus 4%, mostly too high (57)."}, "notes": ["The constants are the independent ones, in Voigt's notation, with x along a and y in the plane of a and b.", "The first three moduli are a polycrystal's, as Hill's means of Reuss's and Voigt's bounds, and they give the sound speeds and the Debye temperature. The hydrostatic bulk modulus is a single crystal's, in the limit of zero pressure. The minimum conductivity is Cahill's estimate of what vibrations alone would carry in the same solid fully disordered, at high temperature, and isn't the crystal's.", "An elastically stable crystal can still have unstable vibrations.", "The remaining notes are on the crystal's structure and ground state.", "The gap in r²SCAN is typically 20 to 30% too narrow, by our tests."], "structure": {"cell": {"a": 6.638, "b": 8.617, "c": 7.083, "beta": 114.08}, "sites": [["Na", "4e", 0, 0.3356, 0.25], ["Zn", "4a", 0, 0, 0], ["S", "4e", 0, 0.6799, 0.25], ["O", "8f", 0.1067, 0.2216, 0.6446], ["O", "8f", 0.1654, 0.4218, 0.9054], ["F", "4e", 0, 0.0852, 0.25]], "relaxed_in": "r²SCAN", "starting_structure": "a calculated one from the Materials Project"}, "values": {"bulk_modulus_GPa": 70.9, "shear_modulus_GPa": 30.4, "young_modulus_GPa": 79.8, "poisson_ratio": 0.31, "elastically_stable": true, "elastic_constants_GPa": {"C11": 103, "C12": 42.9, "C13": 39.5, "C22": 171, "C23": 54.1, "C33": 110, "C44": 18.2, "C55": 37.0, "C66": 26.2, "C15": 9.0, "C25": -1.3, "C35": -8.2, "C46": 4.1}, "density_g_per_cm3": 3.65, "hydrostatic_bulk_modulus_GPa": 68.8, "bulk_modulus_bounds_GPa": [68.8, 73.0], "shear_modulus_bounds_GPa": [28.0, 32.8], "universal_anisotropy_index": 0.92, "bulk_over_shear_modulus": 2.33, "young_moduli_along_x_y_z_GPa": [81.5, 138, 82.2], "linear_compressibilities_along_x_y_z_per_TPa": [6.59, 2.44, 5.52], "longitudinal_sound_speed_km_per_s": 5.52, "transverse_sound_speed_km_per_s": 2.88, "mean_sound_speed_km_per_s": 3.23, "debye_temperature_K": 425, "minimum_lattice_thermal_conductivity_W_per_m_K": 1.2}, "ground_state": {"method": "r²SCAN", "program": "dft", "energy_above_hull_meV_per_atom": 0, "magnetic_order": "none"}, "run_times": {"this_property": ["r²SCAN relaxation in a fixed cell for the elastic constants, 9 runs (16 atoms, 96 k-points): from 8 s (1 step) to 39 s (7 steps) on 16 vCPUs (AMD EPYC), summing to 3.1 min."]}}